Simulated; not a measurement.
{"formula": "Ba2MgBiAs", "space_group": "Cmc2_1", "property": "spin–orbit splittings at the band edges", "method": {"name": "r²SCAN with spin–orbit coupling", "program": "dft", "known_error": "In our tests on 11 semiconductors with no atom heavier than tellurium, r²SCAN's split-off energies were typically 5% under the measured ones (in Carrier and Wei, arXiv:cond-mat/0403409), while its gaps are usually too narrow, and its spin splittings have had only one test against measurement (Sakano et al., arXiv:1205.3005)."}, "notes": ["The bands, and so the gap, were made self-consistent with spin–orbit coupling, with no atom moved.", "Coordinates of k are in the reciprocal axes of the conventional cell.", "The remaining notes are on the crystal's structure and ground state.", "The ground state's two gaps alone don't show whether spin–orbit coupling has inverted the bands.", "Without spin–orbit coupling, the gap in r²SCAN+rVV10 of a compound of Pb, Bi or Po can be far wider than the real one, as it is in PbTe and Bi₂Te₃.", "With spin–orbit coupling a gap in r²SCAN+rVV10 is usually too narrow, unless the bands are inverted, so it needn't be nearer the real one than the gap without."], "caution": "Some of these results are doubtful; see the notes after them.", "values": {"r²SCAN_gap_without_the_coupling_eV": 0.67, "r²SCAN_gap_with_the_coupling_eV": 0.47, "valence_top_at": "near k = (0, 0.08, 0)", "conduction_bottom_at": "near k = (0.01, 0, 0)", "valence_spin_splitting_meV": 29, "valence_spin_splitting_coefficient_α_eV_Å": 0.52, "conduction_spin_splitting_meV": 24, "conduction_spin_splitting_coefficient_α_eV_Å": 0.67}, "structure": {"cell": {"a": 4.736, "b": 17.723, "c": 8.577}, "sites": [["Ba", "4a", 0, 0.041, 0], ["Ba", "4a", 0, 0.2171, 0.3622], ["Mg", "4a", 0, 0.404, 0.153], ["Bi", "4a", 0, 0.4322, 0.7996], ["As", "4a", 0, 0.1644, 0.726]], "relaxed_in": "r²SCAN+rVV10", "starting_structure": "a calculated one from the Open Quantum Materials Database"}, "ground_state": {"method": "r²SCAN+rVV10", "program": "dft", "energy_above_hull_meV_per_atom": 23, "magnetic_order": "none"}, "notes_on_the_results": {"notes": ["In so narrow a gap the coupling may have inverted the bands, which this calculation doesn't check.", "Without the coupling, the valence edge at Γ has three levels within 457 meV. With it, the second pair of levels there lies 420 meV lower than the first, and the third 702 meV lower. The closest fit to one threefold level has a split-off energy of 375 meV. That doesn't count as a value, since levels so far apart may be unrelated, and fit by chance.", "Without the coupling, the conduction edge isn't a threefold level that lies clear of the other bands, so it gets no split-off energy.", "Spins at the valence edge: the band's two branches lie 29 meV apart. The edge lies 0.030 Å⁻¹ from Γ, where time reversal makes them meet, and 6.6 meV higher than the band there. Near Γ they part by 2αk, with a linear coefficient α of 0.52 eV Å along [0 1 0], 0.16 along [1 0 0], and next to nothing at right angles to both. The spins turn the opposite way to k as k goes round the point, in Dresselhaus's pattern. Their component along any one axis makes up at most 78% of their squared length, with each direction of k weighted by its splitting squared. Rashba's pattern makes up 8% of the spins' squared length, with the same weights.", "Spins at the conduction edge: the band's two branches lie 24 meV apart. The edge lies 0.018 Å⁻¹ from Γ, where time reversal makes them meet, and 5.6 meV lower than the band there. Near Γ they part by 2αk, with a linear coefficient α of 0.67 eV Å along [1 0 0], 0.26 along [0 1 0], and next to nothing at right angles to both. The spins mix Rashba's pattern with Dresselhaus's. Their component along any one axis makes up at most 88% of their squared length, with each direction of k weighted by its splitting squared. Rashba's pattern makes up 83% of the spins' squared length, with the same weights."]}, "run_times": {"this_property": ["r²SCAN single point, 2 runs (10 atoms): 14 s (24 k-points) and 30 s (144 k-points) on 4 vCPUs (AMD EPYC).", "r²SCAN single point with band energies (10 atoms, 80 k-points, bands at 102 k-points): 15 s on 16 vCPUs (AMD EPYC).", "r²SCAN single point with band energies (10 atoms, 80 k-points, bands at 11 k-points): 26 s on 4 vCPUs (AMD EPYC).", "r²SCAN+SOC single point with band energies (10 atoms, 48 k-points, with a search for the band edges over many further k-points): 64 s on 16 vCPUs (AMD EPYC).", "Together these used 26 vCPU-minutes."]}}